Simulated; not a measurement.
{"formula": "MnGaICl4", "space_group": "C2/m", "property": "band gap", "method": {"name": "HSE06, without phonons or spin–orbit coupling, but for the values that name the coupling", "program": "dft", "known_error": "We have no test on such magnets, and in our tests on 44 magnetic insulators of 3d metals HSE06 missed the measured gap by 0.7 eV on average."}, "notes": ["Excitations within a partly filled d shell can absorb light far below this gap.", "That is with the moments along c, and is only an estimate, since a magnet's band edges may be other states in the two methods.", "Coordinates of k are in the reciprocal axes of the conventional cell.", "The remaining notes are on the crystal's structure and ground state.", "r²SCAN+U+rVV10 can choose the wrong magnetic order, or give one to a crystal that really has none."], "values": {"band_gap_eV": 3.72, "gap_type": "indirect", "valence_top_at": "zone-boundary point k = (1, 0, 0)", "conduction_bottom_at": "Γ", "least_direct_gap_eV": 3.86, "least_direct_gap_at": "Γ", "band_gap_with_spin_orbit_eV": 3.61, "sizes_of_the_largest_moments_within_atomic_spheres_μB": {"Mn": 4.43}}, "structure": {"cell": {"a": 12.411, "b": 7.097, "c": 10.758, "beta": 116.55}, "sites": [["Mn", "4i", 0.0484, 0, 0.1895], ["Ga", "4i", 0.3762, 0, 0.6359], ["I", "4i", 0.1763, 0, 0.0411], ["Cl", "4i", 0.2771, 0, 0.7537], ["Cl", "4i", 0.2779, 0, 0.4096], ["Cl", "8j", -0.0021, 0.2561, 0.3115]], "relaxed_in": "r²SCAN+U+rVV10 (U = 1.7 eV on Mn)", "starting_structure": "a calculated one from the Alexandria database"}, "ground_state": {"method": "r²SCAN+U+rVV10", "program": "dft", "energy_above_hull_meV_per_atom": 68, "band_gap_eV": 3.05, "band_gap_with_spin_orbit_eV": 2.94, "magnetic_order": "antiferromagnetic"}, "notes_on_the_results": {"notes": ["The gap with spin–orbit coupling is HSE06's, less the 0.11 eV that the coupling takes from the gap in r²SCAN+U+rVV10 on this structure."]}, "run_times": {"this_property": ["HSE06 single point with band energies (14 atoms, 12 k-points, bands at 4 k-points, spin-polarised): 68 s on 16 vCPUs (Intel Xeon)."]}}